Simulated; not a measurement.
{"formula": "Ni3Pt", "space_group": "Pm-3m", "property": "magnetocrystalline anisotropy and orbital moments", "method": {"name": "r²SCAN with spin–orbit coupling, by second variation with a local stand-in for r²SCAN's exchange–correlation kernel in the spins' response", "program": "dft", "known_error": "We haven't tested its orbital moments against measurements."}, "notes": ["Orbital moments are means over a site's atoms, within atomic spheres, in second variation, and positive where parallel to the atom's spin.", "The finest k-mesh has 864 points, with 40 empty bands and a smearing of 0.1 eV.", "The remaining notes are on the crystal's structure and ground state.", "r²SCAN can give a metal moments that are too large, or that the real one lacks, and can choose the wrong order."], "values": {"anisotropy_constant_MJ_per_m3": null, "spin_magnetisation_T": 0.7, "orbital_moments_μB": {"spins along a": {"Ni": 0.035, "Pt": 0.102}}}, "measured": ["Measured: saturation moment per atom 0.415 μB (Cu3Au type, 0 K, ordered state).", "Measured: saturation moment per atom 0.38 μB (Cu3Au type (L1_2), ordered, annealed, ordered; extrapolated to 0 K)."], "structure": {"cell": {"a": 3.623}, "sites": [["Ni", "3c", 0, 0.5, 0.5], ["Pt", "1a", 0, 0, 0]], "relaxed_in": "r²SCAN", "starting_structure": "a calculated one from the Materials Project"}, "ground_state": {"method": "r²SCAN", "program": "dft", "energy_above_hull_meV_per_atom": 0, "magnetic_order": "ferromagnetic"}, "notes_on_the_results": {"notes": ["Spin–orbit coupling is added to the collinear state by second variation. In r²SCAN the spin moments within atomic spheres are Ni 0.90, Pt 0.36 μB.", "The crystal and its order are cubic, so to second order in the coupling no direction is favoured. The fourth-order constant that is left isn't calculated. In a metal it is usually some hundredths of a MJ/m³, but can be much more where an atom has a large orbital moment."]}, "run_times": {"this_property": ["r²SCAN single point with force-theorem magnetic anisotropy (4 atoms, 864 k-points, spin-polarised): 29 s on 4 vCPUs (Intel Xeon)."]}}